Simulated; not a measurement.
{"formula": "Sr3PbNiO6", "space_group": "R-3c", "property": "lattice thermal conductivity", "of": {"temperature_K": 600}, "method": {"name": "the phonons' Boltzmann equation with three-phonon, four-phonon and isotope scattering but none by spins, and wave-like tunnelling between branches, on forces from r²SCAN+U", "program": "The DFT code, phono3py 4.13 and FourPhonon 1.3, with our own scripts for the force constants", "known_error": "In our test of r²SCAN near 300 K on 7 crystals with such strongly damped phonons, it was typically a factor of 1.4 from the measured value, and mostly too low. None of those was a metal or a magnet, or held hydrogen."}, "notes": ["The crystal is taken as perfectly ordered, and any mixing of its elements on one kind of site, as in a solid solution, would usually lower the conductivity, and greatly if their masses differ widely.", "The conductivity is a mean over directions, for the perfect lattice as it is at 0 K, whether or not that survives to this temperature.", "The force constants were fitted to the forces in 32 randomly displaced supercells, with Born charges found by perturbation theory with PBEsol+U, on the crystal as relaxed in that, with a U of 6.2 eV on Ni.", "The strongest bonds set the cubic forces' share, which says little of a loosely held atom.", "The carriers' medians are weighted by the heat that each mode carries, and that of the free path needn't be the product of the other two. These medians follow whichever modes still carry the heat, so more scattering can raise them.", "Branches are counted from the lowest at each wavevector.", "The phonons' mesh has 375 wavevectors, and a listed mode's share of the heat is that of all its equivalent wavevectors together. The modes nearest Γ also stand for the longer waves that the mesh misses, so their shares, and those of the lowest frequencies, depend on the mesh.", "Tunnelling between branches is in the conductivity, and is left out of the shares of the heat and of the medians.", "The heat capacity and the diffusivity too are the vibrations' alone.", "Wavevectors q are in the reciprocal axes of the conventional cell.", "The vibrations are calculated without spin–orbit coupling, which can shift them with such heavy atoms.", "The remaining notes are on the crystal's structure and ground state.", "In our tests on oxides of divalent Mn or Ni, the gap in r²SCAN with a U was mostly too narrow, by up to 1.8 eV.", "r²SCAN+U can choose the wrong magnetic order, or give one to a crystal that really has none."], "caution": "Some of these results are doubtful; see the notes after them.", "structure": {"cell": {"a": 9.711, "c": 11.369}, "sites": [["Sr", "18e", 0.3723, 0, 0.25], ["Pb", "6a", 0, 0, 0.25], ["Ni", "6b", 0, 0, 0], ["O", "36f", 0.0202, 0.1766, 0.3836]], "relaxed_in": "r²SCAN+U (U = 2.4 eV on Ni)", "starting_structure": "a calculated one from the Materials Project"}, "values": {"conductivity_W_per_m_K": 2.3, "conductivity_by_axis_W_per_m_K": {"a": 2.0, "b": 2.0, "c": 3.0}, "isotopically_pure_conductivity_W_per_m_K": 2.3, "conductivity_in_100_nm_grains_W_per_m_K": 2.0, "conductivity_by_axis_within_one_100_nm_grain_W_per_m_K": {"a": 1.7, "b": 1.7, "c": 2.5}, "frequency_below_which_heat_is_carried_in_100_nm_grains_cm-1": {"50%": 65, "90%": 215}, "percent_of_heat_by_the_lowest_three_branches_in_100_nm_grains": 68, "lattice_thermal_diffusivity_mm2_per_s": 0.83, "isochoric_heat_capacity_MJ_per_m3_K": 2.82, "heat_carriers": {"median_free_path_nm": 15, "median_speed_km_per_s": 2.8, "median_lifetime_ps": 4.6, "percent_of_heat_capacity_that_carries_half_the_heat": 0.61}, "frequency_below_which_heat_is_carried_cm-1": {"50%": 52, "90%": 180}, "percent_of_heat_by_frequency_cm-1": {"0 to 50": 46, "50 to 100": 34, "100 to 150": 8, "150 to 200": 3, "200 to 250": 2, "250 to 300": 2, "over 300": 4}, "percent_of_heat_by_branch": {"1": 22, "2": 26, "3": 26, "4": 3, "5": 3, "6": 1, "7 to 66": 18}, "modes_that_carry_the_most_heat": [{"branch": 3, "at": "q = (1/5, 0, 0)", "equivalent_wavevectors": 6, "frequency_cm-1": 41, "speed_km_per_s": 5.0, "lifetime_ps": 11, "percent_of_heat": 6.3}, {"branch": 2, "at": "q = (1/5, 0, 0)", "equivalent_wavevectors": 6, "frequency_cm-1": 23, "speed_km_per_s": 3.0, "lifetime_ps": 22, "percent_of_heat": 4.4}, {"branch": 3, "at": "q = (0, 0, 1/5)", "equivalent_wavevectors": 2, "frequency_cm-1": 35, "speed_km_per_s": 5.9, "lifetime_ps": 22, "percent_of_heat": 4.3}, {"branch": 1, "at": "q = (1/5, 0, 0)", "equivalent_wavevectors": 6, "frequency_cm-1": 22, "speed_km_per_s": 2.8, "lifetime_ps": 20, "percent_of_heat": 3.4}, {"branch": 2, "at": "q = (1/5, 0, 1/5)", "equivalent_wavevectors": 6, "frequency_cm-1": 33, "speed_km_per_s": 3.3, "lifetime_ps": 16, "percent_of_heat": 3.2}, {"branch": 3, "at": "q = (1/5, 0, 1/5)", "equivalent_wavevectors": 6, "frequency_cm-1": 52, "speed_km_per_s": 5.0, "lifetime_ps": 6.3, "percent_of_heat": 2.9}, {"branch": 2, "at": "q = (0, 1/5, 1/5)", "equivalent_wavevectors": 6, "frequency_cm-1": 34, "speed_km_per_s": 3.3, "lifetime_ps": 14, "percent_of_heat": 2.9}, {"branch": 3, "at": "q = (0, 1/5, 1/5)", "equivalent_wavevectors": 6, "frequency_cm-1": 49, "speed_km_per_s": 4.8, "lifetime_ps": 6.6, "percent_of_heat": 2.8}], "heat_capacity_weighted_anharmonic_linewidth_percent_of_frequency": 5.4, "cubic_forces_at_classical_thermal_displacements_percent_of_harmonic": 23, "four_phonon_percent_of_heat_carrying_phonons_scattering": 8, "tunnelling_percent_of_conductivity": 22}, "ground_state": {"method": "r²SCAN+U", "program": "dft", "energy_above_hull_meV_per_atom": 0, "magnetic_order": "antiferromagnetic"}, "notes_on_the_results": {"notes": ["The forces are those of the antiferromagnetic state that was calculated, at 0 K. Its spins then have less symmetry than the crystal, so the fit averages the force constants over their domains, and misses the harmonic forces by 0.3%. Heat that the spins carry is left out, and so is their scattering of phonons. That scattering would lower the lattice's part, above all where the spins are disordered. In our test at 300 K, MnF₂, MnO and MnTe, and NiO and Fe₂O₃ with a U, came out at 0.7 to 1.4 times their measured conductivities, but Cr₂O₃ at 3.4 times.", "The conductivity would be 7% higher without four-phonon scattering, and unchanged in the relaxation-time approximation.", "Our own correction for the longest sound waves, which phono3py's mesh samples poorly, gives 12% of the conductivity.", "The grains' walls are taken to scatter every phonon. The conductivity in grains includes 0.53 W/(m K) of tunnelling, which was calculated again with the walls' scattering added to the modes' widths. The values by axis within one grain include tunnelling.", "Tunnelling isn't calculated again for the mean values without four-phonon scattering and with one isotope of each element, but is held at 0.53 W/(m K).", "By the fitted force constants, the lowest optical mode at Γ is 84 cm⁻¹, moving the atoms mostly perpendicular to c, with 74% of its kinetic energy on Pb and 19% on Sr; and the lowest mode of the waves that double the cell, at q = (1/2, 0, 1/2), is 61 cm⁻¹, moving the atoms mostly perpendicular to c, with 47% of its kinetic energy on Pb, 35% on Sr and 12% on O. A mode can be low because its atoms are heavy, so these shares needn't show which atom is held most loosely.", "At 600 K its phonons are strongly damped. Heat then also shifts their frequencies, which is left out, and can change the value by a third or more.", "A separate calculation of its harmonic spectrum, by frozen waves, found no imaginary mode at its own wavevectors."]}, "run_times": {"this_property": ["Drawing of randomly displaced supercells: 3 s on 4 vCPUs (AMD EPYC).", "r²SCAN+U single point, 36 runs (spin-polarised): from 51 s (132 atoms, 4 k-points) to 6.8 min (220 atoms, 2×2×2 k-mesh) on 16 vCPUs (AMD EPYC), summing to 87 min.", "PBEsol+U single point, 2 runs (44 atoms, spin-polarised): 13 s (16 k-points) and 40 s (72 k-points) on 16 vCPUs (AMD EPYC).", "PBEsol+U relaxation (44 atoms, 16 k-points, spin-polarised, 6 steps): 22 s on 16 vCPUs (AMD EPYC).", "PBEsol+U single point with band energies, 2 runs (44 atoms, 72 k-points, spin-polarised): 47 s (bands at 20 k-points) and 72 s (bands at 69 k-points) on 16 vCPUs (AMD EPYC).", "PBEsol+U DFPT permittivity and Born charges with their ground state (44 atoms, 40 k-points, further k-points of its own for the field's response, spin-polarised): 4.5 min on 16 vCPUs (AMD EPYC).", "phono3py and FourPhonon, phonon Boltzmann transport with three-phonon scattering and randomly sampled four-phonon processes, after a fit of force constants to given forces (22 atoms, 375 three-phonon q-points): 5.7 min on 16 vCPUs (AMD EPYC).", "Together these used 27 vCPU-hours."]}}